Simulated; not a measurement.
{"title": "A matched pair for the selective deposition of Mn: Mn(EtCp)₂, with BuSH as the inhibitor, on TiN(100) and on SiO₂", "precursor": "Mn(EtCp)₂ [bis(ethylcyclopentadienyl)manganese]", "inhibitor": "BuSH [butanethiol]", "co-reactant": "H₂ [hydrogen]", "series": ["Selective deposition: each precursor, after BuSH [butanethiol], on two surfaces. The first is bare TiN(100), and the second is amorphous SiO₂ with 4.1 OH per nm²"], "method": "Plane-wave PAW DFT, on periodic slabs. Learned potentials quenched any glass and proposed the poses and paths, and r²SCAN+rVV10 refined the lowest, so it gives the structures, bond lengths and charges. The other functionals' energies are single points on those structures, with hybrids only where the slab has a gap. A lower pose or path may exist, and only a few sorts of first reaction were searched. On a layer those were up to three sorts at what is left of the surface, and one attack on the inhibitor.", "known_errors": "Such calculations failed our test of whether they predict a measured selectivity. A kinetic rule, which we fixed beforehand, turned their energies into a call of growth on one surface, on the other, or with no selectivity. It was right for 22 of 50 published cases (44%), where always saying “no selectivity” is right for 25. Of the 25 selective cases it got 6 and had 3 backwards, and it called 9 of the other 25 selective. Where all the functionals agreed it was right for 19 of 38. On 24 further cases it got 11, as does that same guess. This tests the slabs, the energies and that rule together, and says nothing of any one energy's accuracy. The simpler comparisons of rates that are given here weren't tested themselves, and neither they nor the methods' agreement should be read as a forecast of whether or where a film grows. Each surface is one small, ideal patch, which is taken to stay as it is. A rate is that of the most reactive site that was found, however scarce, so a face with few such sites can seem as reactive as one with many. Steps, grain boundaries, dirt, later reactions, the precursor's decomposition in the gas and the growth of nuclei are left out, so a ratio of first steps' rates isn't a film's selectivity. This method's transition states missed our check against measurements: r²SCAN+rVV10 put 18 of 19, mostly of small molecules on silicon and metals, lower against the gas than experiments do, and was off by 0.38 eV on average (76% of their mean size, or 3.7 decades in a rate at 250 °C), and rev-vdW-DF2 by 0.30 eV (59%). A second check judged r²SCAN+rVV10's mean errors by pass marks that we fixed beforehand. Its measurements are mostly of small molecules, and its desorptions mostly of weakly bound ones, near 200 K. The 55 free-energy barriers to desorption from metals were 22% off, mostly too high, which passes, but is no better than guessing one value for all (rev-vdW-DF2 was 30% off, mostly too low, and misses). Without Au and Ag r²SCAN+rVV10's error is 32%, which would miss. The 31 on bare oxides and graphite were 18% off, which passes (rev-vdW-DF2 was 29% off, and misses). The 20 prefactors of desorption were 1.5 decades off, mostly too high, which only just passes, but is no better than guessing one value for all. The 16 free-energy barriers to a first reaction on metals were 26% off, mostly too low, which misses (rev-vdW-DF2 was 26% off, mostly too low, and misses). The 14 free-energy barriers to a layer's decomposition on metals were 51% off, mostly too high, which misses, and is no better than guessing one value for all (rev-vdW-DF2 was 50% off, and misses). The worst was four times too high, in a perfect layer that left its fragments no free site, and 3 more layers gave no value. The 10 chances that a precursor reacts at a collision were 4.2 decades off, too high in 8, which misses, and is no better than guessing one value for all (rev-vdW-DF2 was 4.0 decades off, too high in 8, and misses). About half of those references are our estimates from the dose that saturates a face, whereas the calculation is for its best site. The 12 chances that H₂ or CH₄ reacts at a collision with a metal were 1.6 decades off, too high in 12, which passes (rev-vdW-DF2 was 1.0 decades off, too high in 10, and passes). The 43 full layers' densities were 27% off, which misses. On metals the outcome was right for 42 of 43 molecules that react on heating, and 18 of 27 that leave whole, which misses. Another 5 of its slowest cases hadn't ended. No rate was checked for a precursor of Mo, Ru or Hf, on a native oxide, or for any precursor on a layer. The SiO₂ slab isn't in its lowest form. The values here count from the slab as it was prepared, unless they say otherwise.", "definitions": "Energies are electronic ones, in eV, with no zero-point term. A binding energy, a top and a reaction energy count from the surface and the molecule apart, and are negative where they lie lower. A reaction's top is its highest saddle, or what stands in for one, and its products may lie higher still. Its barrier is that top above the whole molecule's bound state, as it's given. No barrier was searched between that state and the gas or a path's start, so the desorption barrier is taken as the binding's size. A reaction's values are those of the site where its path was followed, and its product may lie lower at another. A table of the fastest reaction's rates takes each method's own fastest at each temperature. But on a layer each reaction's way in from the gas was followed too, and gives the top where it's the harder step. A layer's loss counts from the intact layer, with any co-reactant apart. It's that of one of the better-held molecules, so a weaker one may go sooner, and the last ones later. A method that has no value for it is given r²SCAN+rVV10's in the fates. Those and the uptakes are a freshly dosed layer's, before any co-reactant. A star marks what is bound to the surface, and ·H a molecule or ligand that has taken up a hydrogen.", "rates": {"about": "Rates are by transition-state theory, from each named method's energies on r²SCAN+rVV10's structures, with a value for each temperature. The spread is the range of the methods' logarithms. rev-vdW-DF2 and optB88-vdW are close kin, so their agreement shows little. Gases are ideal, with their translation, rigid rotation, symmetry number and spin. Calculated vibrations are r²SCAN+rVV10's harmonic ones, of the whole molecule and of the surface's light atoms that it engages. A small imaginary one counts as real, and any under 50 cm⁻¹ is raised to that. Estimated vibrations come from a rule of ours, which turns a gas's rigid motions into soft vibrations and is fitted to calculated ones, so their prefactors are only typical ones. On 919 calculated states, most of them outside that fit, it misses the free energy's thermal part by 12% on average (about 13-fold in a rate at 280 °C), and by far more with bulky ligands, so it's shifted to match a like calculated state where there is one. For a bulky precursor that is bonded or reacting on an insulator's layer, that shift instead comes from fits of ours to how tightly its structure is held, made on about 4,000 calculated states. With each face left out in turn, they miss those states' thermal part by 5% on average (about threefold in a rate at 250 °C). They're less sure in the most crowded states, and at a top that is no saddle. On a conductor's layer the same fits are used, and are less sure, since they were made on insulators. They're corrected there by half of their mean miss on the clean face, for that precursor or else for others. Every site is taken to cover 0.2 nm², to match the calculated one, to ignore its neighbours and to trap each molecule that strikes it while it's empty. Desorption follows from that by detailed balance. “At once” marks a constant over kT/h, about 10¹³ s⁻¹, where this theory fails and no spread is given. A reaction's rate is how fast an unreacted site is converted for good, if that were its only reaction. A product can fall back until its by-product leaves, or until a further step uses it up, which is assumed to take a second. Only the time that a site spends unreacted is counted, so a rate can exceed that step's. A layer's group that leaves as a molecule counts as lost only once it's in the gas. An H atom that splits off an arriving molecule on a metal is assumed not to return. The rate includes the wait for a molecule, so it can't exceed the collisions, and methods that all reach that limit may still differ on the barrier. Tunnelling, other conformers and a weakly bound molecule's free gliding are left out, so the spread isn't the whole error. These are single steps on an ideal face, and not rates of growth.", "celsius": [150, 250, 350], "pressures_Pa": {"precursor": 10, "inhibitor": 100, "co-reactant": 100}}, "surfaces": {"TiN(100)": {"is": "bare TiN(100)", "work_function_eV": {"r²SCAN+rVV10": 2.79}}, "SiO₂": {"is": "amorphous SiO₂ with 4.1 OH per nm²", "note": "This is one patch of 1.5 nm² of one glass, whose sites differ from each other and from other patches'. It has strained small rings, and hollows about 5 Å deep.", "slab's_band_edges_from_the_vacuum_eV": {"r²SCAN+rVV10": {"highest_filled": -8.15, "lowest_empty": -1.93}, "HSE06-D3(BJ)": {"highest_filled": -9.09, "lowest_empty": -1.75}}}}, "precursor_on_the_clean_surfaces": {"TiN(100)": {"cell": "1.16 nm², 104 atoms before the gas, 3×3 k-points and 510 eV", "doubts": ["Some of these results are doubtful; see the notes after them."], "whole_molecule": {"shortest_distances_Å": {"its Mn to the face's N": 1.99, "its C to the face's Ti": 2.59}, "its_most_stretched_bond": "Mn–C, by 91%", "bader_charge_of_the_bound_molecule_e": -0.35, "binding_energy_eV": {"r²SCAN+rVV10": -1.82, "rev-vdW-DF2": -1.76, "optB88-vdW": -2.03, "spread": "0.27 eV (15%)"}, "vibrations": "calculated"}, "fastest_reaction_by_r²SCAN+rVV10_at_250_C": {"doubts": ["Some of these results are doubtful; see the notes after them."], "sort": "scission of one of its C–H bonds on the face's metal atoms", "lengths_at_its_top_Å": {"C–H, parting": 1.69}, "bader_charge_of_the_gas's_atoms_at_its_end_e": -0.69, "vibrations": "calculated and estimated", "log10_prefactor_per_second_at_250_C": 12.3, "notes_on_the_results": {"doubts": ["By r²SCAN+rVV10 at 250 °C its H could return within a second, so its rate holds only if that H is carried off.", "Its product is only a shoulder just past the saddle, and no settled form of it was found.", "On its path the molecule comes near its periodic image, so the values include that contact."]}}, "other_reactions": [{"doubts": ["Some of these results are doubtful; see the notes after them."], "notes_on_the_results": {"doubts": ["One of its bonds parts where no saddle was located, so its saddle is that of another stage.", "On its path the molecule comes near its periodic image, so the values include that contact."]}}], "notes_on_the_results": {"doubts": ["The bound molecule comes within 2.7 Å of its periodic image, so its energy includes that contact.", "The bound molecule has a bond far longer than in the gas (Mn–C, by 91%), so it's only loosely called whole. Its binding, and the barriers that count from it, are those of a molecule that has already opened or partly come apart."]}}}, "inhibitor_on_the_clean_surfaces": {"TiN(100)": {"cell": "1.16 nm², 104 atoms before the gas, 3×3 k-points and 510 eV", "whole_molecule": {"shortest_distances_Å": {"its S to the face's Ti": 2.68}, "bader_charge_of_the_bound_molecule_e": -0.04, "binding_energy_eV": {"r²SCAN+rVV10": -1.06, "rev-vdW-DF2": -0.93, "optB88-vdW": -1.07, "spread": "0.14 eV (13%)"}, "vibrations": "calculated", "desorption": {"log10_prefactor_per_second_at_250_C": 17.6, "log10_rate_constant_per_second": {"r²SCAN+rVV10": [6.0, 8.3, 9.8], "rev-vdW-DF2": [7.6, 9.6, 10.8], "optB88-vdW": [5.9, 8.2, 9.7], "spread": [1.7, 1.4, 1.1]}}}, "fastest_reaction_by_r²SCAN+rVV10_at_250_C": {"equation": "BuSH → SBu* + H*, by S–H scission, with the H going to the face's N", "doubts": ["Some of these results are doubtful; see the notes after them."], "sort": "scission of its S–H bond at the face's N", "lengths_at_its_top_Å": {"S–H, parting": 1.55, "H–N, forming": 1.45}, "bader_charge_of_the_gas's_atoms_at_its_end_e": -0.27, "vibrations": "calculated and estimated", "log10_prefactor_per_second_at_250_C": 13.4, "notes_on_the_results": {"doubts": ["By r²SCAN+rVV10 at 250 °C its H could return within a second, so its rate holds only if that H is carried off."]}}, "other_reactions": [{"equation": "BuSH → SBu* + H*, by S–H scission, on the face's metal atoms"}, {"equation": "BuSH → SH* + C₄H₉*"}]}, "SiO₂": {"cell": "1.45 nm², 101 atoms before the gas, 1×1 k-points and 540 eV", "whole_molecule": {"shortest_distances_Å": {"its S to the face's H": 2.17}, "bader_charge_of_the_bound_molecule_e": 0.09, "binding_energy_eV": {"r²SCAN+rVV10": -0.94, "rev-vdW-DF2": -0.9, "optB88-vdW": -1.14, "HSE06-D3(BJ)": -1.03, "ωB97M-V": -0.94, "spread": "0.24 eV (26%)"}, "vibrations": "calculated", "desorption": {"log10_prefactor_per_second_at_250_C": 17.4, "log10_rate_constant_per_second": {"r²SCAN+rVV10": [7.6, 9.5, 10.8], "rev-vdW-DF2": [8.1, 9.9, 11.1], "optB88-vdW": [5.2, 7.5, 9.1], "HSE06-D3(BJ)": [6.5, 8.6, 10.0], "ωB97M-V": [7.6, 9.5, 10.8], "spread": [2.4, 2.0]}}}, "fastest_reaction_by_r²SCAN+rVV10_at_250_C": {"equation": "OH* + BuSH → SBu* + H₂O", "sort": "condensation of its S–H with the face's O–H group", "lengths_at_its_top_Å": {"S–H, parting": 1.68, "Si–O, parting": 1.74, "H–O, forming": 1.16, "Si–S, forming": 2.47}, "desorption_barrier_of_the_by_product_eV": {"r²SCAN+rVV10": 0.2, "rev-vdW-DF2": 0.06, "optB88-vdW": 0.13, "HSE06-D3(BJ)": 0.06, "ωB97M-V": 0.17, "spread": "0.14 eV (70%)"}, "vibrations": "calculated", "log10_prefactor_per_second_at_250_C": 11.9}, "other_reactions": [{"equation": "BuSH → SBu* + H*, by S–H scission, opening one of the face's Si–O bonds", "notes_on_the_results": {"doubts": ["At 250 °C its product mostly falls back.", "A path with a saddle 0.12 eV lower was passed over, for its poorer product or its other stages."]}}]}}, "inhibitor_layers": {"TiN(100)": {"form": "a layer of C₄H₉S from BuSH, held by S–Ti bonds (BuSH → C₄H₉S* + ½ H₂)", "doubts": ["Some of these results are doubtful; see the notes after them."], "molecules_in_the_cell": 10, "molecules_per_nm2": 5.6, "height_Å": 7.6, "bonds_to_the_face": {"S–Ti": {"mean_Å": 2.59}}, "share_of_the_face_hidden_from_above": 1.0, "widest_opening_from_above_Å": 0.1, "widest_opening_with_one_missing_Å": 0.3, "energy_of_adding_the_first_eV": {"r²SCAN+rVV10": -1.57, "rev-vdW-DF2": -1.33, "optB88-vdW": -1.49, "spread": "0.24 eV (15%)"}, "loss_by_heat": {"equation": "C₄H₉S* → C₄H₉* + S*", "doubts": ["Like thiolates on this face pass their alkyl to a neighbour's S, over far lower tops. No such path was calculated here, so the layer may go sooner than this.", "Some of these results are doubtful; see the notes after them."], "reaction_energy_eV": {"r²SCAN+rVV10": 2.25, "rev-vdW-DF2": 2.47, "optB88-vdW": 2.38, "spread": "0.22 eV (10%)"}, "vibrations": "calculated and estimated", "notes_on_the_results": {"doubts": ["By r²SCAN+rVV10 at 250 °C its product mostly falls back, so its rate of crossing is an upper limit on its decomposing by this path.", "A stretch of its way has no located saddle, and a higher one may lie there.", "In C₄H₉S* → C₄H₉* + S* nothing was followed to the gas. Its products lie where the path ended, which may be far above their lowest places. So the molecule may decompose nearly as fast as it crosses that top.", "The layer is crowded, in that its weakest molecule gains up to 0.6 eV less than a lone one in r²SCAN+rVV10. Any one molecule's loss can relieve that, so a fast loss may only thin the layer."]}}, "loss_by_H₂": {"equation": "C₄H₉S* + H₂ → BuSH + H* (one of its paths)", "doubts": ["Some of these results are doubtful; see the notes after them."], "vibrations": "calculated", "notes_on_the_results": {"doubts": ["A stretch of its way has no located saddle, and a higher one may lie there.", "This is of H₂'s binding. No bound state of the whole molecule was found.", "The layer is crowded, in that its weakest molecule gains up to 0.6 eV less than a lone one in r²SCAN+rVV10. Any one molecule's loss can relieve that, so a fast loss may only thin the layer."]}}, "notes_on_the_results": {"doubts": ["The program warned of the cell with 8 molecules (density in vacuum).", "The program warned of the cell with 10 molecules (density in vacuum).", "The program warned of the cell with 11 molecules (density in vacuum)."]}}, "SiO₂": {"form": "a layer of C₄H₉S from BuSH, held by S–Si bonds, in place of some of the face's OH (BuSH + OH* → C₄H₉S* + H₂O)", "molecules_in_the_cell": 5, "molecules_per_nm2": 3.4, "height_Å": 3.5, "bonds_to_the_face": {"S–Si": {"for_each_molecule": 1.0, "mean_Å": 2.11}}, "share_of_the_face_hidden_from_above": 0.94, "widest_opening_from_above_Å": 1.6, "widest_opening_with_one_missing_Å": 2.4, "face's_protons_left_in_the_cell": {"O–H": 1}, "energy_of_adding_the_first_eV": {"r²SCAN+rVV10": 0.24, "rev-vdW-DF2": 0.19, "optB88-vdW": 0.06, "HSE06-D3(BJ)": 0.06, "ωB97M-V": 0.2, "spread": "0.18 eV (75%)"}, "notes_on_the_results": {"doubts": ["By r²SCAN+rVV10 this form wouldn't be taken up in 100 s at 100 Pa and then stay for a second, between 100 and 300 °C, so the layer may not form.", "At 200 °C, with the inhibitor at 100 Pa and what it gives off at 0.1 Pa, this layer's free energy is about 1.7 eV a cell above that of the clean face, by r²SCAN+rVV10 and a lone molecule's thermal terms. So it would fill only with more of the inhibitor, or less of that gas."]}}}, "precursor_on_a_full_layer": {"SiO₂": "It wasn't calculated, since this layer isn't shown to stay at any of these temperatures, by any of the methods."}, "precursor_on_a_layer_with_one_molecule_missing": {"SiO₂": "It wasn't calculated, since this layer isn't shown to stay at any of these temperatures, by any of the methods."}}